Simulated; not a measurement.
{"material": "amorphous Co₄₈Fe₃₀Nb₁₁P₁₁", "nominal_atomic_percent": {"Co": 48.0, "Fe": 30.0, "Nb": 11.0, "P": 11.0}, "how_its_cells_were_made": "The learned potential PET-OMat-S 1.0 cooled 4 melts of about 100 atoms (starting temperature 1800 to 2000 K) at 20 to 22 K/ps, with its pressure corrected to DFT's, to 45% of their starting temperature, and then to 300 K in a few ps. VASP, in r²SCAN at one k-point, with collinear spin from a ferromagnetic start, then relaxed each glass's atoms and volume at 0 K. So fast a quench leaves more disorder than a real glass has, and the composition may really crystallise or unmix.", "cell": "Number 2 of 4. One cell's values scatter about the glass's.", "atoms_in_the_cell": {"Co": 48, "Fe": 30, "Nb": 11, "P": 11}, "structure": {"method": "A learned potential's quench, relaxed in r²SCAN by VASP.", "cubic_cell_side_angstrom": 10.634, "positions_angstrom": {"Co": [[1.26, 8.0, 1.64], [7.38, 4.59, 7.33], [8.79, 5.33, 0.26], [1.52, 8.3, 6.21], [10.16, 5.97, 2.32], [10.38, 2.75, 2.84], [0.65, 6.9, 4.31], [5.35, 8.93, 7.36], [6.64, 2.6, 1.85], [6.79, 4.84, 9.62], [6.66, 10.54, 1.65], [5.96, 6.39, 8.09], [2.96, 6.56, 5.03], [7.97, 2.04, 8.25], [10.08, 4.59, 4.41], [10.59, 7.91, 8.31], [3.76, 7.21, 7.06], [1.8, 0.29, 6.09], [2.5, 4.58, 10.51], [8.05, 6.89, 2.0], [2.45, 10.17, 1.93], [9.3, 3.84, 8.75], [4.46, 1.57, 2.07], [1.7, 0.81, 8.62], [4.68, 10.03, 3.46], [8.36, 0.85, 5.98], [0.96, 1.13, 0.62], [2.15, 2.23, 2.71], [6.65, 0.23, 7.94], [0.43, 4.06, 7.07], [9.04, 3.18, 6.33], [4.4, 5.84, 3.39], [3.48, 2.5, 9.17], [8.55, 6.2, 8.72], [7.8, 4.71, 5.08], [3.21, 3.93, 4.58], [4.66, 6.04, 10.31], [1.28, 9.17, 3.99], [3.16, 8.03, 3.17], [5.75, 9.42, 10.04], [1.19, 9.46, 10.12], [6.96, 7.02, 10.48], [9.89, 9.93, 0.67], [7.52, 9.23, 6.34], [1.59, 6.28, 7.18], [10.52, 1.64, 7.29], [2.45, 2.56, 6.88], [7.25, 6.98, 6.17]], "Fe": [[9.89, 1.51, 9.74], [1.15, 3.03, 9.02], [2.78, 9.13, 8.23], [0.32, 5.5, 9.09], [3.21, 6.34, 1.44], [8.45, 2.52, 4.16], [3.52, 9.35, 5.59], [3.23, 0.28, 10.25], [5.78, 10.48, 5.6], [5.22, 5.48, 5.91], [6.51, 1.05, 3.7], [6.53, 2.26, 6.07], [5.13, 7.82, 4.81], [3.93, 3.92, 2.13], [9.83, 8.57, 2.64], [7.89, 3.05, 10.6], [0.22, 0.36, 2.81], [4.06, 1.54, 4.87], [3.34, 8.52, 0.27], [9.92, 7.53, 10.63], [6.24, 5.17, 1.42], [9.16, 10.39, 8.0], [2.16, 7.04, 9.5], [8.0, 0.18, 10.15], [6.65, 6.19, 3.76], [1.63, 4.93, 2.98], [5.76, 3.08, 8.29], [8.36, 4.26, 2.43], [4.93, 3.71, 10.6], [8.77, 1.44, 1.68]], "Nb": [[9.73, 6.19, 6.56], [5.72, 1.33, 10.23], [0.03, 3.6, 0.67], [9.79, 9.09, 5.47], [7.3, 8.86, 3.77], [5.5, 7.88, 1.86], [3.39, 4.83, 8.12], [5.76, 3.61, 3.92], [4.16, 0.73, 7.57], [7.76, 8.48, 8.65], [0.94, 2.45, 4.96]], "P": [[0.62, 9.86, 7.56], [7.83, 8.85, 0.89], [2.45, 0.39, 3.94], [4.57, 7.84, 9.1], [4.46, 3.28, 6.35], [4.59, 10.13, 1.22], [2.76, 2.49, 0.58], [8.8, 0.21, 3.81], [1.42, 4.98, 5.4], [0.99, 5.95, 0.7], [8.96, 6.8, 4.16]]}}, "density": {"method": "The volume that VASP's r²SCAN gave after the learned potential's quench.", "known_error": "Against 31 measured amorphous metals it was 3% high on average, and its root-mean-square error in a change was 9%.", "g_per_cm3": 8.1}}